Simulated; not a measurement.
{"formula": "V3WIr4", "space_group": "Cmmm", "property": "magnetic moments under pressure", "method": {"name": "r²SCAN, from cells of slightly less and more volume with the shape and atoms relaxed, at 0 K", "program": "dft", "known_error": "In our tests of r²SCAN on three strongly magnetic metals, the net moment's fall with pressure was within 12% of the measured one in two of them, but three times too small in YFe₂, and in 29 crystals whose d ln m/d ln V was 1 or more, another meta-GGA found no magnetic order in half, and typically differed by a factor of two in the rest."}, "notes": ["The values leave out spin–orbit coupling."], "caution": "The crystal's structure or ground state is in some doubt; see the notes after the results.", "values": {"log_moment_slope_with_log_volume": 9.12, "hydrostatic_bulk_modulus_GPa": 305}, "structure": {"cell": {"a": 7.397, "b": 7.781, "c": 3.89}, "sites": [["V", "2a", 0, 0, 0], ["V", "4j", 0, 0.2637, 0.5], ["W", "2b", 0.5, 0, 0], ["Ir", "4e", 0.25, 0.25, 0], ["Ir", "4h", 0.2354, 0, 0.5]], "relaxed_in": "r²SCAN", "starting_structure": "a calculated one, made by putting other elements into a structure from the Materials Project or the Crystallography Open Database and relaxing it with the learned potential PET-OMat"}, "ground_state": {"method": "r²SCAN", "program": "dft", "energy_above_hull_meV_per_atom": 41, "magnetic_order": "ferromagnetic", "kind_of_order_is_decided_in_this_method": false}, "notes_on_the_results": {"notes": ["With 2% less and more volume (steps of 0.02 in ln V), and the shape and atoms relaxed, in the same magnetic order, the pressure changes by +6.41 and −5.80 GPa, which is a bulk modulus of 305 GPa. Each 1% of volume changes a by 0.30%, b by 0.33% and c by 0.37%.", "The integral of the spin density's size, which is 0.14 μB per atom, changes by −15.54% when squeezed and by +20.93% when stretched, so d ln m/d ln V is 9.12. The net moment changes by −0.100 and +0.138 μB per formula unit.", "The remaining notes are on the crystal's structure and ground state.", "The magnetic order is undecided, since the lowest states are too close to rank with confidence. DFT often gives a metal weak moments that the real one lacks, so this one's may not be real."]}, "run_times": {"this_property": ["r²SCAN relaxation in a fixed cell, 8 runs (8 atoms, 800 k-points, spin-polarised): from 15 s to 77 s (both of those: 3 steps) on 16 vCPUs, summing to 6.0 min."]}}